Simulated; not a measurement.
{"formula": "Sr2Rh2Sn3", "space_group": "C2/m", "property": "relaxed structure and formation energy", "method": {"name": "r²SCAN", "program": "dft", "known_error": "On alloys and other crystals with few anions or none in our tests, it missed measured formation enthalpies by 0.05 eV per atom and volumes by 1.5% on average. Its competing phases and elements may have used any of our builds. Put on one zero, their energies agreed within 0.13 meV per atom in nine of ten, but about one magnetic run in fifty ended in another state."}, "notes": ["A learned potential took the relaxation's first steps, and DFT finished it. No distortion of lower symmetry was looked for, except any that an order of spins or orbitals brings, so the crystal may be unstable against one.", "The values with spin–orbit coupling rest on a further run, with no atom moved. All the others leave it out.", "The hull is built from a list of measured and predicted phases of these elements, in the same method. Most of those were relaxed by a learned potential and then loosely by DFT, which in a few left the potential's cell as it was.", "In our tests the cohesive energies of 22 transition metals missed by 0.4 eV per atom on average, and a compound carries its elements' errors in proportion.", "The states at the Fermi level are averaged over about 0.1 eV.", "A label such as Sn1 counts that element's sites, in the structure's order.", "The formation energy is relative to fcc Sr (ferromagnetic in r²SCAN, unlike the real metal; the moments lower that metal by about 8 meV per Sr atom), fcc Rh and grey Sn.", "Our list of phases has no other structure of this formula, so none was compared.", "r²SCAN puts grey tin, the reference for Sn, about 0.1 eV per atom too far below white tin, the metal (against the real difference in Mehl et al., arXiv:2010.07168). So a metal's formation energy can be about 0.1 eV too high for each Sn atom, as our fit to measured intermetallics also finds, with a wide scatter. That changes its energy above the hull only where elemental Sn is a competing phase."], "structure": {"cell": {"a": 11.43, "b": 4.342, "c": 7.865, "beta": 118.38}, "sites": [["Sr", "4i", 0.3575, 0, 0.2244], ["Rh", "4i", 0.3751, 0, 0.7884], ["Sn", "2a", 0, 0, 0], ["Sn", "4i", 0.1421, 0, 0.4471]], "relaxed_in": "r²SCAN", "before_relaxation": {"source": "a calculated one from the Alexandria database", "space_group": "C2/m", "cell": {"a": 11.369, "b": 4.399, "c": 7.859, "beta": 117.71}, "sites": [["Sr", "4i", 0.3557, 0, 0.2224], ["Rh", "4i", 0.3753, 0, 0.788], ["Sn", "2a", 0, 0, 0], ["Sn", "4i", 0.1398, 0, 0.4479]]}}, "values": {"formation_energy_eV_per_atom": -0.643, "energy_above_hull_meV_per_atom": 69, "cohesive_energy_eV_per_atom": 4.11, "band_gap_eV": 0.0, "states_at_fermi_level_per_eV_per_atom": 0.47, "unenhanced_sommerfeld_coefficient_mJ_per_K2_per_mol_of_atoms": 1.11, "density_g_per_cm3": 7.13, "volume_Å3_per_atom": 24.53, "magnetic_order": "none", "formation_energy_with_spin_orbit_eV_per_atom": -0.641, "band_gap_with_spin_orbit_eV": 0.0, "states_at_fermi_level_with_spin_orbit_per_eV_per_atom": 0.47, "dimensions_of_bonding": 3, "is_polar": false, "nearest_neighbours_Å": {"Rh–Sn": 2.69, "Sr–Rh": 3.11}, "neighbours": {"Sr": "4 Rh (1 at 3.11, 2 at 3.40 and 1 at 3.53 Å), 8 Sn at 3.37 to 3.64 Å and 3 Sr (2 at 3.87 and 1 at 4.00 Å)", "Rh": "5 Sn (2 at 2.69, 1 at 2.74 and 2 at 2.80 Å), 4 Sr (1 at 3.11, 2 at 3.40 and 1 at 3.53 Å) and 1 Rh at 3.19 Å", "Sn1": "4 Rh at 2.69 Å, 2 Sn at 3.09 Å and 6 Sr (2 at 3.60 and 4 at 3.63 Å) [distorted icosahedron]", "Sn2": "3 Rh (1 at 2.74 and 2 at 2.80 Å), 3 Sn at 3.09 Å and 5 Sr (2 at 3.37, 2 at 3.60 and 1 at 3.64 Å)"}, "lowest_mixture_of_other_formulas": [{"formula": "SrRh2Sn2", "space_group": "P4/nmm", "share_of_atoms": 0.714, "formation_energy_eV_per_atom": -0.679, "structure_is_from": "OQMD"}, {"formula": "SrSn", "space_group": "Cmcm", "share_of_atoms": 0.286, "formation_energy_eV_per_atom": -0.795, "structure_is_from": "the Materials Project"}], "energy_above_that_mixture_meV_per_atom": 69}, "notes_on_the_results": {"notes": ["No lower state came from starting with parallel or opposed spins."]}, "run_times": {"relaxation_and_ground_state": ["The learned potential PET-MAD, first guess at the structure, which DFT may not use (7 atoms): 13 s on 4 vCPUs (AMD EPYC).", "r²SCAN single point, 7 runs (7 atoms): from 7 s (192 k-points, light settings) to 25 s (192 k-points, spin-polarised, light settings) on 4 vCPUs (AMD EPYC), summing to 1.9 min.", "r²SCAN single point, 5 runs: from 8 s (14 atoms, 120 k-points, spin-polarised, light settings) to 11 s (14 atoms, 96 k-points, spin-polarised, light settings) on 16 vCPUs (AMD EPYC), summing to 48 s.", "r²SCAN relaxation, 2 runs (7 atoms): 16 s (240 k-points, 6 steps) and 16 s (525 k-points, 5 steps) on 16 vCPUs (AMD EPYC).", "r²SCAN single point with band energies (7 atoms, 288 k-points, bands at 378 k-points): 12 s on 16 vCPUs (AMD EPYC).", "r²SCAN single point with density of states (7 atoms, 108 k-points, 864-point k-mesh for the density of states): 11 s on 16 vCPUs (AMD EPYC).", "r²SCAN+SOC single point with density of states (7 atoms, 108 k-points, 864-point k-mesh for the density of states): 34 s on 16 vCPUs (AMD EPYC).", "Together these used 45 vCPU-minutes."]}}